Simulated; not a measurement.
{"formula": "TcTeS", "space_group": "F-43m", "property": "electric field gradients and quadrupole couplings", "method": {"name": "r²SCAN", "program": "dft", "known_error": "In our tests on 74 crystals, 83 quadrupole couplings of various elements lay typically 10% from the measured ones, and within 25% four times in five, though small ones can be far off."}, "notes": ["The gradients are for atoms at rest. Vzz is the tensor's principal value of largest size. A coupling is the size of eQVzz/h, for the isotope's tabulated quadrupole moment Q (Stone, IAEA, INDC(NDS)-0833, 2021).", "Spin–orbit coupling is left out, which can move the gradients at and beside Te. In our tests it moved some heavy elements' by next to nothing, and Bi's in Bi₂Se₃ by over half."], "caution": "Some of these results are doubtful; see the notes after them.", "values": {"sites": {"Tc": {"Vzz_1e21_V_per_m2": -2.07, "asymmetry": 0.0, "isotope": "99Tc", "quadrupole_coupling_size_MHz": 6.45, "highest_NQR_line_MHz": 1.08}, "Te": {"Vzz_1e21_V_per_m2": -7.52, "asymmetry": 0.0}, "S": {"Vzz_1e21_V_per_m2": -8.29, "asymmetry": 0.0, "Vzz_axis": "along ⟨111⟩", "isotope": "33S", "quadrupole_coupling_size_MHz": 13.9, "highest_NQR_line_MHz": 6.96}}}, "structure": {"cell": {"a": 10.134}, "sites": [["Tc", "16e", 0.097, 0.097, 0.097], ["Te", "16e", 0.3711, 0.3711, 0.3711], ["S", "16e", 0.8726, 0.8726, 0.8726]], "relaxed_in": "r²SCAN", "starting_structure": "a guess, made by putting other elements into another crystal's structure, and relaxing or resizing it with learned potentials"}, "ground_state": {"method": "r²SCAN", "program": "dft", "energy_above_hull_meV_per_atom": 0, "magnetic_order": "none"}, "notes_on_the_results": {"notes": ["Among the atoms of S, Vzz lies along 4 different directions.", "By Löwdin's projections, S's p orbital along the axis of Vzz holds 1.54 electrons, and the two across it 1.37 each on average. These counts move charge from anions to cations, so they compare only between sites with like neighbours, and to about 0.03 electron. In our tests an imbalance of under 0.2 electron followed the gradient poorly.", "At Tc and Te, a coarser mesh of k-points may change the gradient by up to a quarter, or by 0.04 × 10²¹ V/m² where it is small.", "The remaining notes are on the crystal's structure and ground state.", "The ground state's bands, in r²SCAN, touch or overlap only slightly, and that functional can close a real gap."]}, "run_times": {"this_property": ["r²SCAN single point with electric field gradients, 2 runs (12 atoms): 23 s (7×7×7 k-mesh) and 73 s (9×9×9 k-mesh) on 4 vCPUs (Intel Xeon).", "r²SCAN single point (12 atoms, 7×7×7 k-mesh): 40 s on 4 vCPUs (Intel Xeon).", "Together these used 9.1 vCPU-minutes."]}}